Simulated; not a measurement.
{"formula": "YHf2Ru3", "space_group": "P4/mmm", "property": "relaxed structure and formation energy", "method": {"name": "r²SCAN", "program": "dft", "known_error": "On alloys and other crystals with few anions or none in our tests, it missed measured formation enthalpies by 0.05 eV per atom and volumes by 1.5% on average. Its competing phases and elements may have used any of our builds. Put on one zero, their energies agreed within 0.13 meV per atom in nine of ten, but about one magnetic run in fifty ended in another state."}, "notes": ["A learned potential took the relaxation's first steps, and DFT finished it. No distortion of lower symmetry was looked for, except any that an order of spins or orbitals brings, so the crystal may be unstable against one.", "The values with spin–orbit coupling rest on a further run, with no atom moved. All the others leave it out.", "The hull is built from a list of measured and predicted phases of these elements, in the same method. Most of those were relaxed by a learned potential and then loosely by DFT, which in a few left the potential's cell as it was.", "In our tests the cohesive energies of 22 transition metals missed by 0.4 eV per atom on average, and a compound carries its elements' errors in proportion.", "The states at the Fermi level are averaged over about 0.1 eV.", "A label such as Ru1 counts that element's sites, in the structure's order.", "The formation energy is relative to hcp Y (ferromagnetic in r²SCAN, unlike the real metal; the moments lower that metal by about 40 meV per Y atom), hcp Hf and hcp Ru.", "Our list of phases has no other structure of this formula, so none was compared."], "values": {"formation_energy_eV_per_atom": -0.698, "energy_above_hull_meV_per_atom": 0, "cohesive_energy_eV_per_atom": 6.65, "band_gap_eV": 0.0, "states_at_fermi_level_per_eV_per_atom": 0.29, "unenhanced_sommerfeld_coefficient_mJ_per_K2_per_mol_of_atoms": 0.69, "density_g_per_cm3": 11.71, "volume_Å3_per_atom": 17.7, "magnetic_order": "none", "formation_energy_with_spin_orbit_eV_per_atom": -0.703, "band_gap_with_spin_orbit_eV": 0.0, "states_at_fermi_level_with_spin_orbit_per_eV_per_atom": 0.3, "dimensions_of_bonding": 3, "is_polar": false, "nearest_neighbours_Å": {"Hf–Ru": 2.76, "Y–Ru": 2.95}, "neighbours": {"Y": "8 Ru at 2.95 Å, 4 Y at 3.27 Å and 2 Hf at 3.35 Å", "Hf": "8 Ru (4 at 2.76 and 4 at 2.83 Å), 5 Hf (1 at 3.26 and 4 at 3.27 Å) and 1 Y at 3.35 Å", "Ru1": "8 Hf at 2.83 Å and 6 Ru (2 at 3.14 and 4 at 3.27 Å)", "Ru2": "4 Hf at 2.76 Å, 4 Y at 2.95 Å and 5 Ru (1 at 3.14 and 4 at 3.27 Å)"}, "lowest_mixture_of_other_formulas": [{"formula": "YHf4Ru5", "space_group": "P4/mmm", "share_of_atoms": 0.833, "formation_energy_eV_per_atom": -0.771, "structure_is_from": "OQMD"}, {"formula": "Y3Ru2", "space_group": "I4/mmm", "share_of_atoms": 0.104, "formation_energy_eV_per_atom": -0.331, "structure_is_by_analogy": true}, {"formula": "YRu2", "space_group": "P6_3/mmc", "share_of_atoms": 0.062, "formation_energy_eV_per_atom": -0.314, "structure_is_from": "the Materials Project"}], "energy_above_that_mixture_meV_per_atom": -1}, "structure": {"cell": {"a": 3.266, "c": 9.955}, "sites": [["Y", "1a", 0, 0, 0], ["Hf", "2g", 0, 0, 0.3365], ["Ru", "1d", 0.5, 0.5, 0.5], ["Ru", "2h", 0.5, 0.5, 0.1849]], "relaxed_in": "r²SCAN", "before_relaxation": {"source": "a calculated one from the Alexandria database", "space_group": "P4/mmm", "cell": {"a": 3.282, "c": 9.985}, "sites": [["Y", "1a", 0, 0, 0], ["Hf", "2g", 0, 0, 0.3364], ["Ru", "1d", 0.5, 0.5, 0.5], ["Ru", "2h", 0.5, 0.5, 0.1854]]}}, "notes_on_the_results": {"notes": ["The relaxed crystal is itself among the listed phases, one from Alexandria.", "No lower state came from starting with parallel spins."]}, "run_times": {"relaxation_and_ground_state": ["The learned potential PET-MAD, first guess at the structure, which DFT may not use (6 atoms): 13 s on 4 vCPUs (AMD EPYC).", "r²SCAN single point, 5 runs (6 atoms): from 5 s (288 k-points, light settings) to 9 s (288 k-points, spin-polarised, light settings) on 4 vCPUs (AMD EPYC), summing to 37 s.", "r²SCAN relaxation (6 atoms, 384 k-points, 5 steps): 11 s on 4 vCPUs (AMD EPYC).", "r²SCAN single point with band energies (6 atoms, 432 k-points, bands at 205 k-points): 12 s on 4 vCPUs (AMD EPYC).", "r²SCAN single point with density of states (6 atoms, 243 k-points, 1,944-point k-mesh for the density of states): 10 s on 4 vCPUs (AMD EPYC).", "r²SCAN+SOC single point with density of states (6 atoms, 243 k-points, 1,944-point k-mesh for the density of states): 24 s on 4 vCPUs (AMD EPYC 9R45).", "Together these used 7.1 vCPU-minutes."]}}